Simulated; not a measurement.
{"series": "A free film of a compound in the phase monoclinic (P2₁/c) with (001) faces, 6 layers of cations thick, at its crystal's own lattice, bare", "what_changes": "the compound", "about": "These values are gathered from the members' own records, and the series may have further members that aren't given here. A pair of members is compared in the methods that have both. The methods disagree on it if two put it in opposite orders, each by more than any stated margin, and it's otherwise too close to tell if one is within that margin. Signs are counted likewise. A percentage is null where the mean size is within the margin. Agreement between methods doesn't show that they're right.", "quantities": [{"quantity": "the mean surface energy of its two faces, in J/m²", "methods_and_checks": ["Single points, in VASP unless another code is named, on r²SCAN+rVV10 structures that the learned potential PET-MAD searched, at 0 K with static nuclei. One-shot HSE06 is HSE06's energy and levels on r²SCAN+rVV10's orbitals, without self-consistency. r²SCAN+rVV10's bare surface energies, as means over Wulff shapes, against 17 measured on oxides, nearly all by calorimetry on powders: 28% off on average (our mark is 25%), and 7 are too large in size; the changes between them are 79% off (mark 50%), and 37 of 49 go the right way. This missed our marks. The measurements disagree too: monoclinic ZrO2 has 3.45 J/m² by its heat of solution (Radha et al., 2009), and 1.93 by that of adsorbing water (Drazin and Castro, 2015). r²SCAN+rVV10's shifts of the outer atoms, against 18 from diffraction on TiO2, Al2O3, MgO and ZnO: 64% off on average (our mark is 40%), and 12 are too large in size; 16 of 18 have the right sign. This missed our marks. A search with twice the effort, from another seed, found a lower form, by over 0.02 J/m², in 0 of 40 bare films that keep their phase. The largest gain was 0.00 J/m², or 0% of their mean surface energy. The records give the forms so found, but a film with no such start may have missed as much."], "members": [{"member": "HfO2", "r²SCAN+rVV10": 2.033, "r²SCAN": 1.767, "PBEsol": 1.699, "LDA": 1.988, "one-shot HSE06": 1.617, "HSE06": 1.612}, {"member": "ZrO2", "r²SCAN+rVV10": 1.825, "r²SCAN": 1.58, "PBEsol": 1.547, "LDA": 1.839, "one-shot HSE06": 1.476, "HSE06": 1.476}, {"member": "Hf0.5Zr0.5O2", "r²SCAN+rVV10": 1.924, "r²SCAN": 1.67, "PBEsol": 1.619, "LDA": 1.906, "one-shot HSE06": 1.543, "HSE06": 1.541, "PBEsol in Quantum ESPRESSO": 1.619}], "agreement": {"margin": 0.02, "all methods": {"on_each_member's_sign": {"agree": 3, "disagree": 0}, "on_each_pair's_order": {"agree": 3, "disagree": 0}}, "r²SCAN against r²SCAN+rVV10": {"on_each_member's_sign": {"agree": 3, "disagree": 0}, "on_each_pair's_order": {"agree": 3, "disagree": 0}, "mean_difference": -0.255, "mean_absolute_difference_as_percent_of_the_mean_size": 13.2, "mean_absolute_difference_in_changes_between_members_as_percent_of_their_mean_size": 10.1}, "PBEsol against r²SCAN+rVV10": {"on_each_member's_sign": {"agree": 3, "disagree": 0}, "on_each_pair's_order": {"agree": 3, "disagree": 0}, "mean_difference": -0.306, "mean_absolute_difference_as_percent_of_the_mean_size": 15.9, "mean_absolute_difference_in_changes_between_members_as_percent_of_their_mean_size": 26.9}, "LDA against r²SCAN+rVV10": {"on_each_member's_sign": {"agree": 3, "disagree": 0}, "on_each_pair's_order": {"agree": 3, "disagree": 0}, "mean_difference": -0.0163, "mean_absolute_difference_as_percent_of_the_mean_size": 1.3, "mean_absolute_difference_in_changes_between_members_as_percent_of_their_mean_size": 28.4}, "one-shot HSE06 against r²SCAN+rVV10": {"on_each_member's_sign": {"agree": 3, "disagree": 0}, "on_each_pair's_order": {"agree": 3, "disagree": 0}, "mean_difference": -0.382, "mean_absolute_difference_as_percent_of_the_mean_size": 19.8, "mean_absolute_difference_in_changes_between_members_as_percent_of_their_mean_size": 32.2}, "HSE06 against r²SCAN+rVV10": {"on_each_member's_sign": {"agree": 3, "disagree": 0}, "on_each_pair's_order": {"agree": 3, "disagree": 0}, "mean_difference": -0.384, "mean_absolute_difference_as_percent_of_the_mean_size": 19.9, "mean_absolute_difference_in_changes_between_members_as_percent_of_their_mean_size": 34.6}}}, {"quantity": "the film's energy over the compound's usual crystal, in meV per cation", "methods_and_checks": ["Single points, in VASP unless another code is named, on r²SCAN+rVV10 structures that the learned potential PET-MAD searched, at 0 K with static nuclei. One-shot HSE06 is HSE06's energy and levels on r²SCAN+rVV10's orbitals, without self-consistency. r²SCAN+rVV10's bare surface energies, as means over Wulff shapes, against 17 measured on oxides, nearly all by calorimetry on powders: 28% off on average (our mark is 25%), and 7 are too large in size; the changes between them are 79% off (mark 50%), and 37 of 49 go the right way. This missed our marks. The measurements disagree too: monoclinic ZrO2 has 3.45 J/m² by its heat of solution (Radha et al., 2009), and 1.93 by that of adsorbing water (Drazin and Castro, 2015). r²SCAN+rVV10's shifts of the outer atoms, against 18 from diffraction on TiO2, Al2O3, MgO and ZnO: 64% off on average (our mark is 40%), and 12 are too large in size; 16 of 18 have the right sign. This missed our marks. A search with twice the effort, from another seed, found a lower form, by over 0.02 J/m², in 0 of 40 bare films that keep their phase. The largest gain was 0.00 J/m², or 0% of their mean surface energy. The records give the forms so found, but a film with no such start may have missed as much."], "members": [{"member": "HfO2", "r²SCAN+rVV10": 557.6, "r²SCAN": 484.7, "PBEsol": 466.0, "LDA": 545.2, "one-shot HSE06": 443.3, "HSE06": 442.1}, {"member": "ZrO2", "r²SCAN+rVV10": 509.8, "r²SCAN": 441.2, "PBEsol": 432.0, "LDA": 513.7, "one-shot HSE06": 412.2, "HSE06": 412.2}, {"member": "Hf0.5Zr0.5O2", "r²SCAN+rVV10": 532.9, "r²SCAN": 462.4, "PBEsol": 448.2, "LDA": 527.7, "one-shot HSE06": 427.2, "HSE06": 426.5}], "agreement": {"margin": 3.0, "all methods": {"on_each_member's_sign": {"agree": 3, "disagree": 0}, "on_each_pair's_order": {"agree": 3, "disagree": 0}}, "r²SCAN against r²SCAN+rVV10": {"on_each_member's_sign": {"agree": 3, "disagree": 0}, "on_each_pair's_order": {"agree": 3, "disagree": 0}, "mean_difference": -70.7, "mean_absolute_difference_as_percent_of_the_mean_size": 13.2, "mean_absolute_difference_in_changes_between_members_as_percent_of_their_mean_size": 9.0}, "PBEsol against r²SCAN+rVV10": {"on_each_member's_sign": {"agree": 3, "disagree": 0}, "on_each_pair's_order": {"agree": 3, "disagree": 0}, "mean_difference": -84.7, "mean_absolute_difference_as_percent_of_the_mean_size": 15.9, "mean_absolute_difference_in_changes_between_members_as_percent_of_their_mean_size": 28.9}, "LDA against r²SCAN+rVV10": {"on_each_member's_sign": {"agree": 3, "disagree": 0}, "on_each_pair's_order": {"agree": 3, "disagree": 0}, "mean_difference": -4.57, "mean_absolute_difference_as_percent_of_the_mean_size": 1.3, "mean_absolute_difference_in_changes_between_members_as_percent_of_their_mean_size": 34.1}, "one-shot HSE06 against r²SCAN+rVV10": {"on_each_member's_sign": {"agree": 3, "disagree": 0}, "on_each_pair's_order": {"agree": 3, "disagree": 0}, "mean_difference": -106.0, "mean_absolute_difference_as_percent_of_the_mean_size": 19.8, "mean_absolute_difference_in_changes_between_members_as_percent_of_their_mean_size": 34.9}, "HSE06 against r²SCAN+rVV10": {"on_each_member's_sign": {"agree": 3, "disagree": 0}, "on_each_pair's_order": {"agree": 3, "disagree": 0}, "mean_difference": -106.0, "mean_absolute_difference_as_percent_of_the_mean_size": 20.0, "mean_absolute_difference_in_changes_between_members_as_percent_of_their_mean_size": 37.4}}}, {"quantity": "the film's gap, in eV", "methods_and_checks": ["Single points, in VASP unless another code is named, on r²SCAN+rVV10 structures that the learned potential PET-MAD searched, at 0 K with static nuclei. One-shot HSE06 is HSE06's energy and levels on r²SCAN+rVV10's orbitals, without self-consistency. The crystals' ionisation energies in HSE06, one-shot or self-consistent, against 9 from photoemission on oxides and GaN: 7% off on average (our mark is 10%), and 3 are too large in size; the changes between them are 71% off (mark 50%), and 24 of 27 go the right way. This missed our marks. A search with twice the effort, from another seed, found a lower form, by over 0.02 J/m², in 0 of 40 bare films that keep their phase. The largest gain was 0.00 J/m², or 0% of their mean surface energy. The records give the forms so found, but a film with no such start may have missed as much. One-shot gaps are wider than self-consistent ones by 10% in TiO2, 32% in CeO2, and within 5% of them in our other compounds that had both."], "members": [{"member": "HfO2", "r²SCAN+rVV10": 4.18, "one-shot HSE06": 5.39, "HSE06": 5.26}, {"member": "ZrO2", "r²SCAN+rVV10": 3.96, "one-shot HSE06": 5.15, "HSE06": 5.03}, {"member": "Hf0.5Zr0.5O2", "r²SCAN+rVV10": 3.87, "one-shot HSE06": 5.08, "HSE06": 4.96}], "agreement": {"margin": 0.05, "all methods": {"on_each_member's_sign": {"agree": 3, "disagree": 0}, "on_each_pair's_order": {"agree": 3, "disagree": 0}}, "one-shot HSE06 against r²SCAN+rVV10": {"on_each_member's_sign": {"agree": 3, "disagree": 0}, "on_each_pair's_order": {"agree": 3, "disagree": 0}, "mean_difference": 1.2, "mean_absolute_difference_as_percent_of_the_mean_size": 30.1, "mean_absolute_difference_in_changes_between_members_as_percent_of_their_mean_size": 6.5}, "HSE06 against r²SCAN+rVV10": {"on_each_member's_sign": {"agree": 3, "disagree": 0}, "on_each_pair's_order": {"agree": 3, "disagree": 0}, "mean_difference": 1.08, "mean_absolute_difference_as_percent_of_the_mean_size": 27.0, "mean_absolute_difference_in_changes_between_members_as_percent_of_their_mean_size": 6.5}}}, {"quantity": "the crystal's ionisation energy through the film's faces, as their mean, in eV", "methods_and_checks": ["Single points, in VASP unless another code is named, on r²SCAN+rVV10 structures that the learned potential PET-MAD searched, at 0 K with static nuclei. One-shot HSE06 is HSE06's energy and levels on r²SCAN+rVV10's orbitals, without self-consistency. The crystals' ionisation energies in HSE06, one-shot or self-consistent, against 9 from photoemission on oxides and GaN: 7% off on average (our mark is 10%), and 3 are too large in size; the changes between them are 71% off (mark 50%), and 24 of 27 go the right way. This missed our marks. A search with twice the effort, from another seed, found a lower form, by over 0.02 J/m², in 0 of 40 bare films that keep their phase. The largest gain was 0.00 J/m², or 0% of their mean surface energy. The records give the forms so found, but a film with no such start may have missed as much. One-shot gaps are wider than self-consistent ones by 10% in TiO2, 32% in CeO2, and within 5% of them in our other compounds that had both."], "members": [{"member": "HfO2", "r²SCAN+rVV10": 7.78, "one-shot HSE06": 8.52, "HSE06": 8.5}, {"member": "ZrO2", "r²SCAN+rVV10": 7.62, "one-shot HSE06": 8.35, "HSE06": 8.33}, {"member": "Hf0.5Zr0.5O2", "r²SCAN+rVV10": 7.68, "one-shot HSE06": 8.41, "HSE06": 8.38}], "agreement": {"margin": 0.05, "all methods": {"on_each_member's_sign": {"agree": 3, "disagree": 0}, "on_each_pair's_order": {"agree": 2, "disagree": 0, "too_close_to_tell": 1}}, "one-shot HSE06 against r²SCAN+rVV10": {"on_each_member's_sign": {"agree": 3, "disagree": 0}, "on_each_pair's_order": {"agree": 3, "disagree": 0}, "mean_difference": 0.733, "mean_absolute_difference_as_percent_of_the_mean_size": 9.5, "mean_absolute_difference_in_changes_between_members_as_percent_of_their_mean_size": 6.2}, "HSE06 against r²SCAN+rVV10": {"on_each_member's_sign": {"agree": 3, "disagree": 0}, "on_each_pair's_order": {"agree": 2, "disagree": 0, "too_close_to_tell": 1}, "mean_difference": 0.71, "mean_absolute_difference_as_percent_of_the_mean_size": 9.2, "mean_absolute_difference_in_changes_between_members_as_percent_of_their_mean_size": 12.5}}}, {"quantity": "the mean surface stress, in N/m", "methods_and_checks": ["Single points, in VASP unless another code is named, on r²SCAN+rVV10 structures that the learned potential PET-MAD searched, at 0 K with static nuclei. One-shot HSE06 is HSE06's energy and levels on r²SCAN+rVV10's orbitals, without self-consistency. It hasn't been checked against measurements. A search with twice the effort, from another seed, found a lower form, by over 0.02 J/m², in 0 of 40 bare films that keep their phase. The largest gain was 0.00 J/m², or 0% of their mean surface energy. The records give the forms so found, but a film with no such start may have missed as much."], "members": [{"member": "HfO2", "r²SCAN+rVV10": 3.75}, {"member": "ZrO2", "r²SCAN+rVV10": 3.6}, {"member": "Hf0.5Zr0.5O2", "r²SCAN+rVV10": 3.59}]}]}